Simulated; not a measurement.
{"material": "amorphous SiO₂/largely crystalline HfO₂ with an oxide layer of 75% Ge and 25% In", "family": "dipole layers between amorphous silica and largely crystalline hafnia", "design": {"dopant": "In", "codopant": "Ge", "share": 75}, "added_cations_1e14_per_cm2": {"Ge": 5.44, "In": 1.81}, "method": "Learned potentials made this structure. NEP89 quenched the two films, and PET-MAD relaxed them, and then, with every mass set to 25 u, melted the middle of the stack at 5000 K, held it at 3200 K for 4.5 ps, cooled it to 1400 K in 9 ps and then to 100 K, and relaxed it. r²SCAN at 500 eV (PAW, Γ point, dipole correction) then relaxed it for up to 12 steps, towards 0.12 eV/Å. Atoms tagged 0 stayed where the potentials put them, and those tagged 2 moved as one body. The undoped stacks' and crystalline oxides' values were calculated beforehand in the DFT code, with the same PAW files. A threshold shift is the vacuum step of a blank, which is the same stack with a layer of HfO₂, less this stack's.", "check_against_measurements": "This method missed its check: for six elements, differences between mean shifts were 0.32 V off, where 0.25 was allowed and predicting no change gives 0.44. That supports a large change's direction, and not its size. The other quantities are unchecked. No measured shift was compared for Ge. No measured shift was compared for In.", "limits": "There is no silicon channel, gate metal or fixed charge, and the layer was put at the interface by hand. The potentials have no explicit long-range electrostatics. PET-MAD's energies favour large dipoles more than r²SCAN's do, so it probably exaggerates differences between layers. The slab's free faces can set its gap. The melt's height is fixed by an assumed volume for each oxide, which the added thickness mostly repeats.", "note": "This is one small glass. Its step scatters from glass to glass by 0.6 to 1.2 V, depending on the layer, so only the mean of many is a prediction. A state's shares are as the DFT code divides it among the atoms, and another division would give other shares.", "zero_of_the_shifts": "The blank only adds HfO₂ to HfO₂, which should shift nothing, yet its vacuum step lies 0.26 ± 0.05 V from that of the stack with no layer, for an unknown cause. So the zero of these shifts is unsure by about that much, and those from the blank were mostly more negative than the measured ones. This layer's mean shift is negative from the blank and positive from the stack with no layer, so the calculation doesn't show which way it moves a threshold.", "threshold_shift_of_all_cells_V": {"mean": -0.107, "standard_error": 0.071, "cells": 124, "mean_from_the_stack_with_no_layer": 0.168}, "left_out_of_the_mean_because": "the gap was under 0.2 eV", "r2SCAN": {"vacuum_step_hafnia_less_silica_eV": -2.857, "slab_gap_eV": 0.088, "highest_filled_state_shares": {"Si": 0.05, "O": 0.94, "Hf": 0.0, "Ge": 0.0, "In": 0.0}, "lowest_empty_state_shares": {"Si": 0.02, "O": 0.59, "Hf": 0.03, "Ge": 0.18, "In": 0.19}, "threshold_shift_V": 0.775, "largest_force_left_eV_per_angstrom": 0.042, "dopants": {"Ge": {"effective_coordination_number": 4.11, "oxygen_bond_angstrom": 1.784, "share_of_its_oxygens_on_Si": 0.36, "share_of_its_oxygens_on_Hf": 0.5}, "In": {"effective_coordination_number": 3.79, "oxygen_bond_angstrom": 2.081, "share_of_its_oxygens_on_Si": 0.22, "share_of_its_oxygens_on_Hf": 0.44}}, "Si_O_Si_bridges": 42, "oxygens_on_one_Si": 12, "O_O_bonds": 0}, "structure_from_the_learned_potentials": {"cell_angstrom": [10.5, 10.5, 29.0], "elements": "Si Si Si O O Si O Si O O O O O Si O Si O Si O O O Si O O Si O O O O O Si Si Si O Si Si O Si O O O O Si O Si O O O O O Si Si O O O Si Si O O O Si O O Si O O O O O O O O Hf O O O Hf O O O O O O O O O O O Hf Hf O O O O Hf O Hf Hf Hf Hf Hf O O O O Hf O Hf O Hf Hf O O O O Hf O O Hf O Hf Hf Hf O O Hf Hf O Hf Hf O O O O Hf O O O O O O O O O O Ge O O O O O Ge Ge O In Ge O O O O O In Ge Ge O O O", "tags": "10000010011110101010001000001111110011000001101000111111111011110110100012221221221222211111122111212121121212221121112221122111221221211122122111111111111111111111111", "positions_angstrom": [[4.616, 4.797, 11.423], [4.351, 6.326, 8.828], [2.448, 8.462, 7.979], [2.838, 4.144, 6.139], [7.627, 9.33, 5.281], [5.653, 1.527, 7.728], [5.206, 0.719, 9.026], [7.677, 0.293, 5.976], [6.146, 0.677, 6.409], [2.822, 5.333, 15.372], [6.364, 7.367, 11.77], [4.062, 5.975, 10.422], [0.393, 0.037, 14.163], [7.079, 5.138, 6.082], [7.394, 9.618, 10.718], [1.261, 4.443, 6.389], [0.927, 3.714, 10.772], [0.442, 7.311, 6.33], [4.756, 9.132, 10.531], [1.574, 8.473, 6.596], [0.241, 3.421, 5.588], [9.214, 2.897, 5.904], [1.482, 4.83, 13.118], [8.537, 1.519, 5.245], [8.112, 7.9, 5.911], [5.745, 7.101, 8.67], [7.882, 7.853, 7.532], [10.353, 6.924, 7.781], [9.186, 4.049, 9.578], [3.442, 10.076, 14.362], [0.127, 7.485, 9.285], [8.957, 9.975, 10.385], [7.284, 6.077, 11.433], [0.325, 6.112, 10.096], [7.291, 6.694, 8.521], [4.309, 4.074, 6.818], [5.967, 0.113, 15.123], [6.11, 8.902, 11.367], [3.362, 9.729, 8.327], [4.557, 2.524, 7.13], [8.149, 4.062, 5.52], [8.451, 0.153, 7.394], [8.473, 1.536, 8.262], [9.554, 8.61, 9.767], [4.061, 10.332, 9.668], [7.405, 5.312, 7.673], [1.493, 8.357, 9.279], [3.285, 7.091, 7.893], [7.002, 2.208, 8.332], [9.685, 7.836, 5.477], [4.592, 0.742, 14.397], [0.941, 3.45, 12.375], [7.925, 6.461, 9.994], [4.128, 5.063, 12.969], [10.078, 2.983, 13.142], [9.798, 9.829, 13.257], [3.505, 1.967, 11.798], [9.044, 0.903, 9.65], [9.794, 10.302, 11.746], [4.376, 4.826, 8.252], [2.781, 5.548, 13.75], [6.257, 4.831, 11.406], [4.138, 3.282, 11.071], [0.185, 4.537, 9.52], [0.984, 4.418, 8.009], [3.243, 0.778, 10.705], [4.575, 1.449, 12.944], [9.368, 2.627, 7.502], [1.803, 8.43, 15.64], [7.318, 6.586, 5.347], [1.026, 5.926, 5.751], [5.529, 4.662, 5.892], [1.395, 10.042, 19.7], [3.808, 6.498, 21.932], [6.295, 1.252, 23.692], [3.808, 9.998, 21.934], [6.427, 2.921, 19.611], [6.337, 6.499, 21.735], [1.09, 6.494, 21.756], [5.196, 4.684, 19.967], [6.294, 4.75, 23.689], [3.496, 1.245, 23.752], [2.475, 8.034, 19.793], [8.735, 8.246, 23.755], [1.05, 4.745, 23.712], [6.295, 8.255, 23.685], [9.064, 2.992, 21.94], [9.657, 1.231, 16.324], [6.542, 10.09, 19.59], [6.317, 6.371, 19.61], [10.455, 3.169, 18.226], [10.444, 4.774, 20.131], [5.096, 9.825, 18.156], [6.337, 10.005, 21.731], [2.347, 6.496, 23.335], [1.627, 6.422, 17.413], [1.087, 6.512, 19.605], [9.181, 1.408, 18.432], [10.182, 1.243, 22.235], [0.713, 10.374, 16.138], [7.588, 9.997, 23.32], [0.068, 10.172, 18.182], [1.092, 9.997, 21.754], [4.427, 1.957, 15.518], [2.477, 1.293, 19.541], [2.346, 2.994, 23.335], [5.169, 4.596, 16.473], [10.179, 4.743, 22.238], [7.697, 4.823, 20.002], [7.588, 6.496, 23.322], [2.346, 9.996, 23.336], [9.064, 9.994, 21.938], [10.434, 8.387, 20.057], [10.484, 1.276, 20.086], [6.339, 2.995, 21.732], [1.452, 3.12, 19.549], [9.955, 8.47, 16.47], [5.182, 1.257, 20.071], [7.587, 2.993, 23.321], [3.495, 8.246, 23.751], [4.926, 4.748, 22.216], [3.664, 1.137, 17.86], [9.165, 8.516, 18.445], [1.092, 2.99, 21.753], [3.81, 2.997, 21.936], [9.011, 4.717, 18.579], [3.248, 5.036, 17.358], [2.387, 5.008, 19.362], [4.925, 8.25, 22.214], [4.927, 1.248, 22.215], [7.21, 3.042, 15.167], [1.051, 8.247, 23.712], [8.734, 4.743, 23.753], [2.74, 7.192, 13.487], [10.18, 8.246, 22.237], [9.877, 6.556, 18.32], [7.569, 8.151, 19.614], [8.343, 5.902, 12.7], [1.051, 1.247, 23.712], [8.737, 1.242, 23.754], [4.884, 7.94, 15.268], [9.065, 6.495, 21.943], [3.494, 4.747, 23.75], [7.717, 1.314, 19.898], [7.307, 6.11, 17.752], [3.938, 8.457, 18.737], [10.042, 6.126, 15.137], [5.126, 8.212, 20.099], [7.499, 7.741, 14.802], [9.871, 8.21, 13.289], [7.916, 3.072, 18.073], [3.308, 8.355, 14.65], [0.599, 7.155, 16.181], [2.728, 9.671, 18.111], [5.992, 6.566, 16.257], [6.868, 9.39, 14.272], [5.868, 9.503, 12.861], [5.535, 2.237, 17.778], [2.922, 3.154, 17.872], [7.999, 10.154, 18.083], [2.127, 2.326, 12.567], [8.993, 2.139, 14.608], [8.958, 6.918, 13.969], [5.811, 2.938, 16.168], [8.363, 10.333, 13.962], [4.506, 6.836, 17.992], [2.196, 0.994, 16.522]]}, "structure_after_r2SCAN": {"cell_angstrom": [10.5, 10.5, 29.0], "elements": "Si Si Si O O Si O Si O O O O O Si O Si O Si O O O Si O O Si O O O O O Si Si Si O Si Si O Si O O O O Si O Si O O O O O Si Si O O O Si Si O O O Si O O Si O O O O O O O O Hf O O O Hf O O O O O O O O O O O Hf Hf O O O O Hf O Hf Hf Hf Hf Hf O O O O Hf O Hf O Hf Hf O O O O Hf O O Hf O Hf Hf Hf O O Hf Hf O Hf Hf O O O O Hf O O O O O O O O O O Ge O O O O O Ge Ge O In Ge O O O O O In Ge Ge O O O", "tags": "10000010011110101010001000001111110011000001101000111111111011110110100012221221221222211111122111212121121212221121112221122111221221211122122111111111111111111111111", "positions_angstrom": [[4.631, 4.845, 11.381], [4.351, 6.326, 8.828], [2.448, 8.462, 7.979], [2.838, 4.144, 6.139], [7.627, 9.33, 5.281], [5.653, 1.527, 7.728], [5.207, 0.728, 9.029], [7.677, 0.293, 5.976], [6.146, 0.677, 6.409], [2.802, 5.675, 15.226], [6.383, 7.405, 11.773], [4.061, 6.034, 10.418], [0.368, 0.237, 13.994], [7.079, 5.138, 6.082], [7.388, 9.603, 10.622], [1.261, 4.443, 6.389], [1.077, 3.758, 10.674], [0.442, 7.311, 6.33], [4.728, 9.133, 10.495], [1.574, 8.473, 6.596], [0.241, 3.421, 5.588], [9.214, 2.897, 5.904], [1.51, 4.968, 13.005], [8.537, 1.519, 5.245], [8.112, 7.9, 5.911], [5.745, 7.101, 8.67], [7.882, 7.853, 7.532], [10.353, 6.924, 7.781], [9.194, 4.062, 9.623], [3.406, 10.308, 14.216], [0.14, 7.477, 9.28], [8.95, 9.97, 10.306], [7.292, 6.104, 11.4], [0.331, 6.12, 10.101], [7.291, 6.694, 8.521], [4.309, 4.074, 6.818], [5.958, 0.325, 14.974], [6.103, 8.918, 11.292], [3.362, 9.729, 8.327], [4.557, 2.524, 7.13], [8.149, 4.062, 5.52], [8.451, 0.153, 7.394], [8.473, 1.536, 8.262], [9.563, 8.611, 9.721], [4.047, 10.35, 9.652], [7.405, 5.312, 7.673], [1.506, 8.35, 9.283], [3.285, 7.091, 7.893], [7.002, 2.208, 8.332], [9.685, 7.836, 5.477], [4.592, 0.932, 14.24], [1.01, 3.561, 12.269], [7.942, 6.508, 9.985], [4.155, 5.136, 12.927], [10.115, 3.14, 12.982], [9.781, 9.94, 13.162], [3.508, 2.058, 11.693], [9.045, 0.92, 9.633], [9.793, 10.327, 11.644], [4.376, 4.826, 8.252], [2.792, 5.737, 13.589], [6.267, 4.862, 11.376], [4.13, 3.365, 10.959], [0.178, 4.539, 9.504], [0.984, 4.418, 8.009], [3.222, 0.82, 10.666], [4.658, 1.6, 12.785], [9.368, 2.627, 7.502], [1.774, 8.65, 15.345], [7.318, 6.586, 5.347], [1.026, 5.926, 5.751], [5.529, 4.662, 5.892], [1.318, 10.417, 19.411], [3.724, 6.913, 21.639], [6.211, 1.667, 23.398], [3.724, 10.413, 21.641], [6.354, 3.326, 19.318], [6.253, 6.914, 21.441], [1.006, 6.909, 21.462], [5.104, 5.088, 19.646], [6.21, 5.165, 23.396], [3.411, 1.66, 23.459], [2.396, 8.464, 19.516], [8.651, 8.661, 23.462], [0.965, 5.16, 23.418], [6.211, 8.67, 23.391], [8.98, 3.406, 21.647], [9.626, 1.509, 16.082], [6.445, 10.506, 19.291], [6.237, 6.786, 19.306], [10.389, 3.561, 17.937], [10.358, 5.167, 19.85], [4.953, 10.245, 17.892], [6.253, 10.42, 21.437], [2.262, 6.91, 23.042], [1.615, 6.776, 17.234], [1.014, 6.884, 19.334], [9.108, 1.8, 18.126], [10.098, 1.658, 21.942], [0.743, 10.67, 15.94], [7.504, 10.412, 23.026], [-0.033, 10.549, 17.939], [1.007, 10.412, 21.461], [4.391, 2.171, 15.334], [2.393, 1.632, 19.245], [2.262, 3.409, 23.041], [5.147, 4.859, 16.244], [10.095, 5.158, 21.944], [7.616, 5.212, 19.73], [7.503, 6.911, 23.028], [2.262, 10.411, 23.042], [8.98, 10.409, 21.645], [10.342, 8.776, 19.787], [10.406, 1.694, 19.8], [6.255, 3.41, 21.439], [1.37, 3.482, 19.269], [9.96, 8.782, 16.249], [5.11, 1.668, 19.815], [7.503, 3.408, 23.028], [3.411, 8.66, 23.458], [4.842, 5.163, 21.922], [3.569, 1.519, 17.533], [9.079, 8.897, 18.169], [1.008, 3.405, 21.46], [3.726, 3.412, 21.643], [8.92, 5.119, 18.296], [3.244, 5.404, 17.191], [2.315, 5.37, 19.166], [4.841, 8.664, 21.92], [4.843, 1.663, 21.922], [7.152, 3.243, 14.884], [0.966, 8.662, 23.419], [8.649, 5.158, 23.46], [2.803, 7.364, 13.222], [10.096, 8.661, 21.944], [9.823, 6.943, 18.068], [7.474, 8.546, 19.335], [8.356, 5.943, 12.666], [0.967, 1.662, 23.419], [8.653, 1.657, 23.46], [4.865, 8.211, 15.057], [8.981, 6.91, 21.65], [3.41, 5.162, 23.457], [7.639, 1.718, 19.6], [7.264, 6.478, 17.501], [3.84, 8.841, 18.418], [10.012, 6.303, 15.087], [5.03, 8.63, 19.806], [7.478, 7.896, 14.663], [9.892, 8.325, 13.251], [7.837, 3.474, 17.773], [3.292, 8.561, 14.389], [0.579, 7.441, 15.968], [2.576, 10.01, 17.707], [5.979, 6.768, 15.923], [6.825, 9.555, 14.152], [5.847, 9.616, 12.738], [5.496, 2.542, 17.531], [2.891, 3.525, 17.674], [7.903, 10.536, 17.807], [2.184, 2.433, 12.542], [8.928, 2.299, 14.331], [8.939, 7.037, 13.871], [5.78, 3.202, 15.911], [8.338, 10.463, 13.834], [4.465, 7.209, 17.747], [2.081, 1.481, 16.243]]}, "run_times": ["melt and quench of 2 cells with the learned potential PET-MAD, 64 runs (167 atoms): 2,345 to 8,513 s each on 4 vCPUs (AMD EPYC, Intel Xeon).", "r²SCAN relaxation, 126 runs (167 atoms): 116 to 744 s each on 16 vCPUs (AMD EPYC, Intel Xeon).", "HSE06 single point, 4 runs (167 atoms): 436 to 985 s each on 16 vCPUs (AMD EPYC, Intel Xeon).", "r²SCAN relaxation (167 atoms): 988 s on 16 vCPUs (Intel Xeon)."]}